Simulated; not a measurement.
{"formula": "Na2InVF8", "space_group": "Cmmm", "property": "magnetic ordering temperature, exchange couplings and magnons", "method": {"name": "r²SCAN+U (U = 1 eV on V) fit to collinear orders' energies, with a classical Monte Carlo", "program": "The DFT code and UppASD 6.0.2", "known_error": "On oxides and fluorides with a U it was mostly too low, and came within a quarter of the measured ordering temperature for 7 of 9 in our first test but only 1 of 11 in a second, where it gave 0.1 to 2 times the measured one, and it was far too high for a ferromagnetic iodide."}, "notes": ["These values belong to the calculated collinear order, which may well not be the real one, and another order would have others.", "The couplings are from the energies of collinear orders, with the relaxed crystal held. 10 runs were made, in cells of up to 24 atoms. The k-meshes have 30 to 36 points.", "The model leaves out anisotropy, which can hold a collinear order against a small gain.", "The Curie–Weiss temperature is much rougher than an ordering temperature, and can have the wrong sign where couplings compete.", "A coupling's neighbours are the number of such pairs that an atom of its first site has, on average.", "With the same couplings, quantum spins S would have mean-field and Curie–Weiss temperatures (S + 1)/S times as large as these classical ones.", "With a U the couplings and magnons may still be too strong. Classical spins order too low, which can hide that in the temperature.", "The remaining notes are on the crystal's structure and ground state.", "In our tests on five chlorides and bromides, the gap in r²SCAN with a U was up to 1.5 eV too narrow. We have tested no fluoride, whose gap may be several eV too narrow.", "r²SCAN+U can choose the wrong magnetic order, or give one to a crystal that really has none."], "caution": "Some of these results are doubtful; see the notes after them.", "structure": {"cell": {"a": 6.945, "b": 7.16, "c": 6.524}, "sites": [["Na", "4k", 0, 0, 0.2575], ["In", "2b", 0.5, 0, 0], ["V", "2c", 0.5, 0, 0.5], ["F", "4g", 0.2104, 0, 0], ["F", "4h", 0.2292, 0, 0.5], ["F", "8n", 0, 0.3214, 0.2642]], "relaxed_in": "r²SCAN+U (U = 1 eV on V)", "starting_structure": "a calculated one from the Alexandria database"}, "values": {"curie_temperature_K": null, "mean_field_temperature_K": null, "curie_weiss_temperature_K": -0.83, "model_keeps_the_order": false, "magnon_bandwidth_meV": null, "mean_spins_with_what_they_induce_μB": {"V": 2.0}, "chief_couplings": [{"pair": "V–V", "distance_Å": 4.99, "neighbours": 4, "J_meV": -0.01}, {"pair": "V–V", "distance_Å": 6.52, "neighbours": 2, "J_meV": -0.09}, {"pair": "V–V", "distance_Å": 6.94, "neighbours": 2, "J_meV": 0.0}, {"pair": "V–V", "distance_Å": 8.21, "neighbours": 8, "J_meV": 0.0}]}, "ground_state": {"method": "r²SCAN+U", "program": "dft", "energy_above_hull_meV_per_atom": 20, "magnetic_order": "ferromagnetic", "kind_of_order_is_decided_in_this_method": false}, "notes_on_the_results": {"notes": ["They are fitted to E = −Σ J e·e over pairs of unit vectors, so a positive J favours parallel spins. There are 4 couplings, out to 8.2 Å, which take in those of longer bonds. The fit has no separate term for one bond within that reach, at 7.16 Å, so its coupling is either missing or taken in by others. The fit misses the energies by 0.00 meV per spin, where those energies span 0.21 meV per spin. One of the orders lies 0.21 meV per spin below the calculated order.", "All of one atom's couplings add up to: V −0.22 meV.", "Cooled in UppASD, the model ends in a spiral with a period of about 7.2 Å, 0.21 meV per spin below this order. In that state the V–V pairs at 4.99 Å that are parallel in this order have a mean cosine of −0.81, and the V–V pairs at 6.52 Å that are parallel in this order have a mean cosine of −1.00.", "In a classical Monte Carlo (UppASD) the cooled state orders at 0.25 K, against 0.79 K in mean field. Since that state isn't the collinear order that was calculated, neither of its temperatures is given as a value.", "The remaining notes are on the crystal's structure and ground state.", "The magnetic order is undecided, since the lowest states are too close to rank with confidence."]}, "run_times": {"this_property": ["r²SCAN+U single point, 10 runs (24 atoms, spin-polarised): from 35 s to 50 s (both of those: 30 k-points) on 4 vCPUs (Intel Xeon), summing to 7.1 min.", "UppASD, classical Heisenberg Monte Carlo temperature scan with the model's ground state (1 spin and 8 couplings per cell, supercells of some thousands of spins): 37 s on 16 vCPUs (AMD EPYC).", "Together these used 38 vCPU-minutes."]}}